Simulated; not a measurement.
{"formula": "K2Zn(SO4)2", "space_group": "P2_1/c", "property": "spin–orbit splittings at the band edges", "method": {"name": "r²SCAN with spin–orbit coupling", "program": "dft", "known_error": "In our tests on 11 semiconductors with no atom heavier than tellurium, r²SCAN's split-off energies were typically 5% under the measured ones (in Carrier and Wei, arXiv:cond-mat/0403409), while its gaps are usually too narrow, and its spin splittings have had only one test against measurement (Sakano et al., arXiv:1205.3005)."}, "notes": ["The bands, and so the gap, were made self-consistent with spin–orbit coupling, with no atom moved.", "The crystal has an inversion, which with time reversal keeps every level twofold, so no band's spins are split.", "Coordinates of k are in the reciprocal axes of the conventional cell.", "The remaining notes are on the crystal's structure and ground state.", "The gap in r²SCAN is typically 20 to 30% too narrow, by our tests."], "structure": {"cell": {"a": 5.351, "b": 8.794, "c": 16.792, "beta": 106.47}, "sites": [["K", "4e", 0.0016, 0.1433, 0.2721], ["K", "4e", 0.2128, 0.6734, 0.9768], ["Zn", "4e", 0.3822, 0.0296, 0.1296], ["S", "4e", 0.1828, 0.1111, 0.9285], ["S", "4e", 0.4119, 0.1167, 0.6782], ["O", "4e", 0.093, 0.6195, 0.6257], ["O", "4e", 0.1777, 0.1206, 0.0157], ["O", "4e", 0.2415, 0.03, 0.6091], ["O", "4e", 0.2966, 0.5375, 0.4122], ["O", "4e", 0.3064, 0.2247, 0.1779], ["O", "4e", 0.3185, 0.623, 0.8265], ["O", "4e", 0.3328, 0.2367, 0.9084], ["O", "4e", 0.3982, 0.0478, 0.7581]], "relaxed_in": "r²SCAN", "starting_structure": "a measured one from the Crystallography Open Database"}, "values": {"r²SCAN_gap_without_the_coupling_eV": 5.43, "r²SCAN_gap_with_the_coupling_eV": 5.43, "valence_top_at": "zone-boundary point k = (0.5, 0, 0)", "conduction_bottom_at": "Γ", "valence_spin_splitting_meV": 0, "valence_spin_splitting_coefficient_α_eV_Å": 0, "conduction_spin_splitting_meV": 0, "conduction_spin_splitting_coefficient_α_eV_Å": 0}, "ground_state": {"method": "r²SCAN", "program": "dft", "energy_above_hull_meV_per_atom": 0, "magnetic_order": "none"}, "notes_on_the_results": {"notes": ["Without the coupling, neither edge is a threefold level that lies clear of the other bands, so no split-off energy is given."]}, "run_times": {"this_property": ["r²SCAN+SOC single point with band energies (52 atoms, 12 k-points, with a search for the band edges over many further k-points): 45 s on 16 vCPUs (AMD EPYC)."]}}